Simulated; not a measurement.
{"material": "amorphous SiO₂/largely crystalline HfO₂ with an oxide layer of 75% Ba and 25% Cs", "family": "dipole layers between amorphous silica and largely crystalline hafnia", "design": {"dopant": "Ba", "codopant": "Cs", "share": 25}, "added_cations_1e14_per_cm2": {"Ba": 5.44, "Cs": 1.81}, "method": "Learned potentials made this structure. NEP89 quenched the two films, and PET-MAD relaxed them, and then, with every mass set to 25 u, melted the middle of the stack at 5000 K, held it at 3200 K for 4.5 ps, cooled it to 1400 K in 9 ps and then to 100 K, and relaxed it. r²SCAN at 500 eV (PAW, Γ point, dipole correction) then relaxed it for up to 12 steps, towards 0.12 eV/Å. Atoms tagged 0 stayed where the potentials put them, and those tagged 2 moved as one body. The undoped stacks' and crystalline oxides' values were calculated beforehand in the DFT code, with the same PAW files. A threshold shift is the vacuum step of a blank, which is the same stack with a layer of HfO₂, less this stack's.", "check_against_measurements": "This method missed its check: for six elements, differences between mean shifts were 0.32 V off, where 0.25 was allowed and predicting no change gives 0.44. That supports a large change's direction, and not its size. The other quantities are unchecked. No measured shift was compared for Ba. No measured shift was compared for Cs.", "limits": "There is no silicon channel, gate metal or fixed charge, and the layer was put at the interface by hand. The potentials have no explicit long-range electrostatics. PET-MAD's energies favour large dipoles more than r²SCAN's do, so it probably exaggerates differences between layers. The slab's free faces can set its gap. The melt's height is fixed by an assumed volume for each oxide, which the added thickness mostly repeats.", "note": "This is one small glass. Its step scatters from glass to glass by 0.6 to 1.2 V, depending on the layer, so only the mean of many is a prediction. A state's shares are as the DFT code divides it among the atoms, and another division would give other shares.", "zero_of_the_shifts": "The blank only adds HfO₂ to HfO₂, which should shift nothing, yet its vacuum step lies 0.26 ± 0.05 V from that of the stack with no layer, for an unknown cause. So the zero of these shifts is unsure by about that much, and those from the blank were mostly more negative than the measured ones.", "threshold_shift_of_all_cells_V": {"mean": -1.542, "standard_error": 0.089, "cells": 127, "mean_from_the_stack_with_no_layer": -1.273}, "r2SCAN": {"vacuum_step_hafnia_less_silica_eV": 0.177, "slab_gap_eV": 3.867, "highest_filled_state_shares": {"Si": 0.0, "O": 0.93, "Hf": 0.03, "Cs": 0.01, "Ba": 0.03}, "lowest_empty_state_shares": {"Si": 0.24, "O": 0.69, "Hf": 0.0, "Cs": 0.02, "Ba": 0.06}, "threshold_shift_V": -2.089, "largest_force_left_eV_per_angstrom": 0.108, "dopants": {"Ba": {"effective_coordination_number": 5.19, "oxygen_bond_angstrom": 2.662, "share_of_its_oxygens_on_Si": 0.2, "share_of_its_oxygens_on_Hf": 0.8}, "Cs": {"effective_coordination_number": 5.58, "oxygen_bond_angstrom": 3.004, "share_of_its_oxygens_on_Si": 0.3, "share_of_its_oxygens_on_Hf": 0.7}}, "Si_O_Si_bridges": 46, "oxygens_on_one_Si": 4, "O_O_bonds": 0}, "structure_from_the_learned_potentials": {"cell_angstrom": [10.5, 10.5, 30.0], "elements": "Si Si O O O O Si Si O Si Si Si O O Si O O O O O Si Si Si O Si Si O O Si Si O Si O O O O O Si Si O O O O O O O O O O O Si O Si O O O Si O O O Si O O O O O O O O Si Si O O O O O O O O Hf Hf O Hf Hf O O Hf O O Hf Hf O O O Hf O O O O O O O Hf O O Hf Hf Hf Hf O O Hf Hf O O O Hf Hf O O O O O O Hf O O Hf Hf O O O O Hf O O Hf O O O Hf O Hf O O Cs O Ba O O Cs O Ba Ba O Ba O Ba Ba", "tags": "010100010111011111010101011000001110111100011011101101011010000110011010122222112222222112211212121211111112222112212221112122121212211111221111111111111111111", "positions_angstrom": [[0.085, 1.847, 6.367], [1.148, 8.273, 9.405], [5.733, 1.923, 9.029], [0.011, 2.795, 12.392], [9.48, 2.924, 5.735], [9.494, 8.159, 6.306], [8.336, 3.964, 6.362], [2.783, 10.337, 11.253], [6.788, 7.422, 6.077], [4.244, 3.746, 11.653], [5.691, 0.975, 10.379], [0.189, 1.173, 12.543], [6.843, 3.628, 5.788], [3.561, 9.231, 12.2], [4.194, 7.915, 11.392], [3.018, 4.529, 12.342], [5.511, 7.632, 12.286], [4.101, 0.55, 10.556], [8.656, 5.58, 6.258], [7.802, 8.496, 13.549], [0.212, 9.227, 6.658], [10.082, 4.059, 11.46], [4.4, 2.756, 8.634], [8.505, 4.406, 11.702], [8.275, 7.118, 6.738], [8.799, 7.809, 9.755], [1.814, 9.372, 10.39], [4.267, 8.167, 5.295], [3.259, 9.254, 6.045], [3.869, 7.798, 8.414], [1.657, 8.867, 5.934], [5.261, 3.991, 6.049], [6.9, 3.39, 13.548], [7.916, 7.376, 11.054], [3.0, 6.819, 11.368], [4.216, 2.88, 5.424], [6.811, 10.297, 10.392], [5.949, 2.084, 13.211], [7.152, 7.492, 12.525], [3.853, 3.315, 10.107], [1.594, 2.156, 5.817], [10.28, 0.24, 6.17], [2.362, 7.375, 8.842], [4.638, 8.088, 9.831], [1.735, 0.858, 11.937], [8.092, 7.309, 8.359], [8.497, 1.568, 9.559], [1.885, 6.615, 13.694], [5.687, 4.55, 11.563], [3.715, 9.208, 7.616], [7.084, 4.575, 12.447], [8.953, 9.406, 9.683], [5.203, 6.975, 5.974], [7.18, 5.988, 13.22], [8.313, 3.641, 7.943], [9.442, 0.441, 11.699], [8.426, 0.212, 10.422], [0.012, 2.103, 7.968], [10.391, 7.371, 9.964], [4.516, 6.73, 7.414], [3.172, 1.799, 6.094], [5.078, 5.465, 5.349], [3.427, 1.845, 7.705], [0.601, 5.298, 11.783], [10.123, 3.666, 9.902], [3.462, 0.288, 5.538], [4.916, 3.97, 7.661], [0.182, 0.645, 14.037], [4.414, 2.622, 12.872], [9.313, 2.744, 8.836], [2.069, 5.847, 12.318], [0.502, 9.185, 8.276], [0.338, 9.531, 20.961], [4.215, 4.309, 22.892], [1.738, 2.554, 24.65], [4.547, 6.059, 24.704], [9.797, 2.552, 24.704], [1.738, 6.056, 24.65], [9.362, 2.746, 17.166], [1.008, 8.367, 17.275], [3.104, 9.556, 23.177], [6.987, 9.558, 24.648], [5.692, 7.805, 24.278], [0.44, 4.301, 24.279], [4.214, 0.807, 22.893], [1.687, 7.807, 22.691], [0.44, 7.802, 24.278], [9.949, 9.703, 17.303], [10.332, 3.698, 19.867], [0.443, 0.802, 24.28], [8.355, 9.555, 23.177], [5.394, 2.427, 20.837], [0.1, 7.988, 19.088], [9.467, 0.803, 22.892], [3.972, 2.399, 19.138], [6.937, 7.802, 22.691], [2.745, 0.485, 18.895], [1.738, 9.554, 24.65], [4.857, 9.326, 17.12], [6.989, 6.058, 24.651], [5.288, 0.894, 18.833], [2.894, 9.489, 21.007], [6.558, 4.121, 20.579], [2.066, 4.99, 18.751], [5.158, 7.45, 19.412], [1.477, 7.768, 20.612], [1.421, 4.564, 20.584], [3.103, 6.058, 23.177], [5.69, 0.805, 24.279], [4.546, 9.555, 24.704], [6.985, 2.554, 24.649], [4.24, 9.448, 19.033], [9.413, 9.64, 19.453], [9.798, 6.053, 24.702], [1.687, 4.305, 22.694], [7.948, 0.667, 18.978], [8.354, 2.552, 23.178], [8.354, 6.053, 23.176], [4.544, 2.559, 24.705], [7.906, 8.262, 18.87], [7.977, 2.505, 21.042], [2.916, 6.16, 21.003], [9.465, 4.301, 22.893], [4.852, 4.392, 19.346], [3.104, 2.558, 23.177], [6.937, 0.804, 22.692], [2.542, 2.546, 20.757], [5.689, 4.306, 24.28], [9.024, 2.486, 19.058], [6.934, 4.307, 22.694], [7.551, 3.924, 18.91], [1.687, 0.808, 22.692], [9.465, 7.804, 22.89], [6.797, 7.915, 20.493], [7.484, 6.012, 20.864], [2.625, 7.971, 18.725], [6.612, 0.822, 20.549], [5.562, 9.6, 20.62], [4.216, 7.807, 22.89], [9.797, 9.553, 24.703], [1.606, 0.6, 20.577], [2.03, 9.281, 15.828], [3.784, 6.051, 18.744], [0.145, 6.959, 16.35], [0.286, 6.163, 20.88], [6.261, 4.075, 16.38], [3.491, 2.62, 17.257], [9.301, 5.882, 18.575], [4.061, 6.052, 16.836], [0.023, 0.986, 19.361], [1.654, 4.582, 15.797], [6.341, 1.746, 11.666], [0.674, 1.297, 16.597], [4.027, 7.697, 15.074], [8.094, 9.584, 21.082], [10.411, 8.404, 14.014], [5.998, 1.076, 14.425], [7.32, 10.026, 16.652], [3.837, 0.75, 15.71]]}, "structure_after_r2SCAN": {"cell_angstrom": [10.5, 10.5, 30.0], "elements": "Si Si O O O O Si Si O Si Si Si O O Si O O O O O Si Si Si O Si Si O O Si Si O Si O O O O O Si Si O O O O O O O O O O O Si O Si O O O Si O O O Si O O O O O O O O Si Si O O O O O O O O Hf Hf O Hf Hf O O Hf O O Hf Hf O O O Hf O O O O O O O Hf O O Hf Hf Hf Hf O O Hf Hf O O O Hf Hf O O O O O O Hf O O Hf Hf O O O O Hf O O Hf O O O Hf O Hf O O Cs O Ba O O Cs O Ba Ba O Ba O Ba Ba", "tags": "010100010111011111010101011000001110111100011011101101011010000110011010122222112222222112211212121211111112222112212221112122121212211111221111111111111111111", "positions_angstrom": [[0.085, 1.847, 6.367], [1.128, 8.248, 9.398], [5.733, 1.923, 9.029], [-0.004, 2.798, 12.336], [9.48, 2.924, 5.735], [9.494, 8.159, 6.306], [8.336, 3.964, 6.362], [2.761, 10.328, 11.196], [6.788, 7.422, 6.077], [4.144, 3.748, 11.607], [5.66, 0.926, 10.341], [0.202, 1.188, 12.48], [6.843, 3.628, 5.788], [3.546, 9.241, 12.16], [4.123, 7.889, 11.372], [2.91, 4.546, 12.253], [5.41, 7.498, 12.242], [4.067, 0.495, 10.446], [8.656, 5.58, 6.258], [7.57, 8.497, 13.525], [0.212, 9.227, 6.658], [9.999, 4.047, 11.435], [4.4, 2.756, 8.634], [8.412, 4.29, 11.707], [8.275, 7.118, 6.738], [8.777, 7.784, 9.771], [1.752, 9.336, 10.412], [4.267, 8.167, 5.295], [3.259, 9.254, 6.045], [3.869, 7.798, 8.414], [1.657, 8.867, 5.934], [5.261, 3.991, 6.049], [6.742, 3.305, 13.534], [7.896, 7.347, 11.068], [2.891, 6.843, 11.331], [4.216, 2.88, 5.424], [6.812, 10.283, 10.322], [5.762, 2.022, 13.185], [7.04, 7.423, 12.508], [3.788, 3.311, 10.059], [1.594, 2.156, 5.817], [10.28, 0.24, 6.17], [2.362, 7.375, 8.842], [4.622, 8.075, 9.828], [1.735, 0.893, 11.836], [8.092, 7.309, 8.359], [8.506, 1.554, 9.541], [1.681, 6.612, 13.598], [5.609, 4.509, 11.534], [3.715, 9.208, 7.616], [6.988, 4.492, 12.448], [8.96, 9.376, 9.703], [5.203, 6.975, 5.974], [7.124, 5.92, 13.185], [8.313, 3.641, 7.943], [9.434, 0.429, 11.681], [8.421, 0.2, 10.402], [0.012, 2.103, 7.968], [10.372, 7.337, 9.936], [4.516, 6.73, 7.414], [3.172, 1.799, 6.094], [5.078, 5.465, 5.349], [3.427, 1.845, 7.705], [0.479, 5.31, 11.716], [10.084, 3.699, 9.873], [3.462, 0.288, 5.538], [4.916, 3.97, 7.661], [0.244, 0.67, 13.965], [4.263, 2.6, 12.784], [9.313, 2.744, 8.836], [1.945, 5.849, 12.245], [0.502, 9.185, 8.276], [-0.432, 9.408, 20.639], [3.41, 4.193, 22.57], [0.934, 2.438, 24.328], [3.743, 5.943, 24.382], [8.992, 2.436, 24.382], [0.934, 5.94, 24.329], [8.732, 2.7, 16.886], [0.345, 8.29, 16.989], [2.3, 9.44, 22.855], [6.183, 9.441, 24.326], [4.888, 7.689, 23.956], [-0.364, 4.185, 23.958], [3.41, 0.691, 22.571], [0.882, 7.69, 22.369], [-0.365, 7.686, 23.956], [9.331, 9.665, 16.995], [9.538, 3.583, 19.584], [-0.362, 0.686, 23.958], [7.551, 9.439, 22.855], [4.64, 2.324, 20.54], [-0.634, 7.878, 18.748], [8.662, 0.687, 22.57], [3.229, 2.302, 18.89], [6.133, 7.686, 22.369], [1.97, 0.37, 18.583], [0.934, 9.438, 24.328], [4.26, 9.238, 16.888], [6.184, 5.942, 24.329], [4.499, 0.781, 18.584], [2.124, 9.373, 20.692], [5.817, 4.01, 20.266], [1.3, 4.842, 18.441], [4.411, 7.328, 19.127], [0.706, 7.654, 20.296], [0.625, 4.438, 20.275], [2.299, 5.942, 22.855], [4.885, 0.689, 23.957], [3.742, 9.439, 24.382], [6.18, 2.438, 24.327], [3.515, 9.337, 18.759], [8.669, 9.531, 19.13], [8.993, 5.937, 24.38], [0.883, 4.189, 22.372], [7.191, 0.549, 18.618], [7.549, 2.436, 22.856], [7.55, 5.937, 22.855], [3.74, 2.442, 24.383], [7.183, 8.127, 18.532], [7.206, 2.387, 20.708], [2.132, 6.042, 20.679], [8.66, 4.185, 22.571], [4.103, 4.287, 19.084], [2.3, 2.441, 22.855], [6.132, 0.688, 22.371], [1.77, 2.432, 20.457], [4.885, 4.19, 23.958], [8.254, 2.373, 18.722], [6.13, 4.191, 22.372], [6.787, 3.812, 18.574], [0.883, 0.691, 22.37], [8.661, 7.688, 22.568], [6.063, 7.789, 20.164], [6.752, 5.893, 20.552], [1.906, 7.845, 18.429], [5.861, 0.707, 20.226], [4.82, 9.472, 20.33], [3.411, 7.691, 22.568], [8.992, 9.437, 24.382], [0.838, 0.48, 20.278], [1.519, 9.133, 15.621], [3.018, 5.92, 18.499], [-0.479, 6.941, 15.96], [-0.492, 6.051, 20.534], [5.466, 3.936, 16.157], [2.819, 2.518, 16.981], [8.583, 5.752, 18.228], [3.374, 5.876, 16.607], [-0.751, 0.9, 19.105], [0.95, 4.497, 15.474], [6.235, 1.65, 11.674], [0.18, 1.306, 16.561], [3.623, 7.609, 15.019], [7.336, 9.476, 20.744], [10.23, 8.437, 13.735], [5.671, 0.987, 14.365], [6.834, 9.784, 16.22], [3.265, 0.656, 15.432]]}, "run_times": ["melt and quench of 2 cells with the learned potential PET-MAD, 64 runs (159 atoms): 1,975 to 6,452 s each on 4 vCPUs (AMD EPYC, Intel Xeon).", "r²SCAN relaxation, 127 runs (159 atoms): 155 to 1,009 s each on 16 vCPUs (AMD EPYC, Intel Xeon).", "HSE06 single point, 4 runs (159 atoms): 439 to 896 s each on 16 vCPUs (AMD EPYC, Intel Xeon).", "r²SCAN relaxation (159 atoms): 468 s on 16 vCPUs (AMD EPYC)."]}